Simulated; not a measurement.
{"formula": "Ba4ScU3O12", "space_group": "C2/m", "property": "orbital make-up of the electronic states", "method": {"name": "r²SCAN+U (U = 1 eV on uranium), with Löwdin's projections of the states", "program": "dft", "known_error": "We haven't tested it with a U on an f shell, and without a U another choice of orbitals often changes a share by 10 to 60% of itself, and typically moves a centre by 0.1 eV, or by 0.3 for an early metal's d and 0.7 for a metal's p."}, "notes": ["The DFT code projects the states on free atoms' orbitals, made orthogonal by Löwdin's method, and our own script averages over energy, so counts and shares are approximate.", "A shell's centre is the mean energy of the middle 80% of its filled states, over all its element's atoms, and its marks are the means around their 10% and 90% points. Its count includes its share of the bonds, so a formally empty shell has one too.", "What a shell has below the lowest energy that is counted, as in the 2s bands of N, O and F, is left out, so its count can be short.", "Energies are from the valence-band top, and states are counted down to −12 eV, or −17 for Ba 5p. A shell may have gaps between its marks, so its centre is a mean and needn't be a level. Weight in a distant band can pull a mark far out, and the centre too.", "The U lowers the filled states of the shell that it acts on and raises the empty ones, so these figures depend on its size.", "In reality the 5f states of U are much changed by spin–orbit coupling and by correlation, which are left out, so their figures are only a rough guide.", "The shares of the highest filled and the lowest empty state are means over any states that are degenerate with them. Those within 0.3 eV can differ, since a flatter band nearby can outweigh that state.", "The rest of the states lies in shells that aren't named, such as most elements' outer s, or in no orbital, as between the atoms. Most metals' empty p shells aren't projected on, so their neighbours' counts and shares take in part of that weight.", "The empty d shell of Ba is projected on for the shares, and not for the counts.", "The d shells of Ba, Sc and U are wide enough to take in part of the neighbours' states, so their weight in the filled states can be too high.", "These states are calculated without spin–orbit coupling, which would split Ba 5p.", "The remaining notes are on the crystal's structure and ground state.", "The ground state's moments on uranium are the spins alone, without the orbital moments that spin–orbit coupling brings. The real moments on uranium, and their order, may be quite different, or they may vanish.", "In our tests on UO₂, CeO₂ and CeF₃, the gap in r²SCAN+U was about 1 to 3 eV too narrow (against the measured gaps in Chen and Kaltsoyannis, J. Phys. Chem. C 126, 11426, 2022; Lukens et al., Chemical Science, 2023; and Itoh et al., Journal of Luminescence, 2009).", "With spin–orbit coupling a gap in r²SCAN+U is usually too narrow, so it needn't be nearer the real one than the gap without.", "r²SCAN+U can choose the wrong magnetic order, or give one to a crystal that really has none.", "With a U, an order of the f orbitals can distort a crystal far more than it really does."], "caution": "The crystal's structure or ground state is in some doubt; see the notes after the results.", "values": {"filled_shells": {"Ba 5p": {"electrons_per_atom": 5.9, "centre_eV": -13.68, "lower_mark_eV": -13.9, "upper_mark_eV": -12.9}, "Sc 3d": {"electrons_per_atom": 1.2, "centre_eV": -4.58, "lower_mark_eV": -5.5, "upper_mark_eV": -3.6}, "U 6d": {"electrons_per_atom": 1.5, "centre_eV": -5.44, "lower_mark_eV": -6.3, "upper_mark_eV": -4.2}, "U 5f": {"electrons_per_atom": 2.7, "centre_eV": -2.14, "lower_mark_eV": -4.9, "upper_mark_eV": -0.2}, "O 2p": {"electrons_per_atom": 4.9, "centre_eV": -4.45, "lower_mark_eV": -5.8, "upper_mark_eV": -3.3}}, "shares_within_0.3_eV_of_the_valence_band_top_percent": {"U 5f": 90, "O 2p": 7, "Ba 5d": 1, "U 6d": 1, "the rest": 1}, "shares_within_0.3_eV_of_the_conduction_band_bottom_percent": {"U 5f": 82, "O 2p": 7, "Ba 5d": 3, "Sc 3d": 3, "U 6d": 3, "the rest": 2}, "shares_of_the_highest_filled_state_percent": {"U 5f": 89, "O 2p": 9, "Ba 5d": 1, "the rest": 1}, "shares_of_the_lowest_empty_state_percent": {"U 5f": 79, "U 6d": 7, "Ba 5d": 5, "O 2p": 4, "Sc 3d": 3, "the rest": 2}, "other_spins_edge_below_the_valence_band_top_eV": 2.78, "other_spins_edge_above_the_conduction_band_bottom_eV": 0.2, "top_and_bottom_have_opposite_spins": false}, "structure": {"cell": {"a": 12.382, "b": 12.275, "c": 8.654, "beta": 90.15}, "sites": [["Ba", "4i", 0.2479, 0, 0.2459], ["Ba", "4i", 0.2518, 0, 0.7495], ["Ba", "8j", 0.004, 0.25, 0.2484], ["Sc", "2a", 0, 0, 0], ["Sc", "2d", 0, 0.5, 0.5], ["U", "2b", 0, 0.5, 0], ["U", "2c", 0, 0, 0.5], ["U", "4e", 0.25, 0.25, 0], ["U", "4f", 0.25, 0.25, 0.5], ["O", "4i", 0.0315, 0, 0.7493], ["O", "4i", 0.4673, 0, 0.2572], ["O", "8j", 0.123, 0.1234, 0.034], ["O", "8j", 0.1258, 0.374, 0.4664], ["O", "8j", 0.1275, 0.3753, 0.0416], ["O", "8j", 0.1294, 0.1271, 0.4546], ["O", "8j", 0.2116, 0.2461, 0.74]], "relaxed_in": "r²SCAN+U (U = 1 eV on uranium)", "starting_structure": "a calculated one from the Alexandria database"}, "ground_state": {"method": "r²SCAN+U", "program": "dft", "energy_above_hull_meV_per_atom": 26, "magnetic_order": "ferromagnetic"}, "notes_on_the_results": {"notes": ["The highest energy at which Ba 5p holds most of the states is −13.40 eV, and the next band begins 6.60 eV above that.", "The remaining notes are on the crystal's structure and ground state.", "The crystal's relaxation began in space group Im-3m with 20 atoms in the primitive cell, and didn't keep that symmetry.", "The electrons with a U may settle in several states, and this is the lowest that a search found in this cell.", "The ground state's band edges weren't searched for again with spin–orbit coupling, so its gap with that may be too wide."]}, "run_times": {"this_property": ["r²SCAN+U single point (80 atoms, 3×3×3 k-mesh, spin-polarised): 24 min on 16 vCPUs (Intel Xeon).", "r²SCAN+U single point with density of states, 2 runs (40 atoms, 4×4×4 k-mesh, 7×7×7 k-mesh for the density of states, spin-polarised): 8.5 to 32 min each on 16 vCPUs.", "Together these used 17 vCPU-hours.", "Of these, the runs added for the analysis of the band edges (methods run: r²SCAN+U) used 15 vCPU-hours.", "Of these, the runs added for the analysis of the shells (methods run: r²SCAN+U) used 2.3 vCPU-hours.", "A calculation may also rest on runs that weren't added for it."]}}